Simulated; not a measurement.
{"what": "The passage of one CH₄ molecule from the gas through monolayer h-BN with a six-atom hole (one ring) whose 6 rim atoms each carry one H.", "series": ["Gases through monolayer h-BN with a six-atom hole (one ring) whose 6 rim atoms each carry one H (the gas changes)", "CH₄ through openings in monolayer h-BN (the opening changes)", "CH₄ through sheets with a six-atom hole (one ring) whose 6 rim atoms each carry one H (the sheet changes)"], "method": "Plane-wave PAW DFT in VASP 6.6.1, with Gaussian smearing of 0.01 eV, and a correction of the energy for the cell's dipole. Structures, and every value that names no other method, are from r²SCAN+rVV10 on Γ alone, at its own lattice constant. Structures, paths and vibrations are on quicker settings (450 eV, coarser grids and softer datasets), and the values under energies are single points at 500 eV. At each minimum and top the next lower total moment was tried too. So was the next higher, if the free guest and the empty sheet have that much, if moments were opposed, or if the gap for turning a spin was under 1.2 eV. Where a low-lying state had two or more unpaired electrons on separate atoms, one start with those opposed was tried as well. The values of HSE06+D3(BJ), rev-vdW-DF2, RPBE+D3(0) are single points at those structures, from r²SCAN+rVV10's lowest spin state and any of another total within 0.4 eV, and not their own minima or saddles. D3 is added by the library dftd3, with no three-body term. The periodic cell is neutral, with one guest, and the sheet free-standing, with no substrate or field. Spin is collinear, with no spin–orbit coupling. Energies are static, with no zero-point or thermal terms, except where they say so.", "search": "The learned potential PET-MAD-S 1.6 proposed the structures. It relaxed the gas from 36 random places and turns within the sheet, each at a fixed height and within 3.1 Å of the defect's middle, and from ten above it. From 4 of the lowest of those in which the gas and the sheet stayed whole, it pulled the gas out to both sides, which gave 4 whole ways through. r²SCAN+rVV10 followed the lowest from end to end, by our own optimiser: each image was relaxed across the path, with a spring to its proposed place, and the saddles of any highest humps were then converged with no spring. A saddle's order was tested only in the gas's own vibrations. Minima were relaxed in r²SCAN+rVV10 with every atom free and the cell fixed. No way was tried on which the gas comes out in pieces or changes atoms with the sheet, and reactions weren't searched for, so a lower route or minimum may exist.", "lab_check": "This kind missed four of its five marks against measurements, in r²SCAN+rVV10, one of them only for want of two rates. The barriers out of bilayer silica's cage for Ar, Kr and Xe are 1% under, 11% over and 22% over those that we infer from release temperatures on Ru (Zhong et al., Adv. Funct. Mater. 29, 1806583), so their rise from Ar to Xe is 57% too steep. Ten wells on graphene are 19% deeper in all than values scaled from graphite's, and neon's twice as deep. Three wells' heights are within 4%. Of twelve measured limits on rates through perfect sheets, ten are met, and for two we have no rate. We found no measured barrier for a known vacancy, boundary or hole, so those are unchecked.", "known_errors": "The search can miss a lower path or minimum. Eight random cases were searched again, harder and from another seed: seven gave the same within 2 meV, and one a top 16% higher. In cells 1.8 times as large, three cases on graphene and h-BN had tops and wells within 7%. The other functionals are at the main one's lattice constant, so part of their spread is strain. In graphene and h-BN, RPBE gains about 0.8 eV for each Å by which the sheet's bonds lengthen in all, which can be most of a low barrier, and rev-vdW-DF2 a third of that. On the chalcogenides that turns the relaxations' noise into up to 0.01 eV, or all of helium's well. ", "definitions": "Energies count from the free, relaxed gas and the empty sheet, unless they say otherwise. The path runs from above the sheet to below it. A height is that of the gas's centre of mass over the sheet's middle plane, as that lies about the opening. A well is a minimum in which the gas is whole, and none of its atoms lies within 1.2 times their covalent radii's sum of one of the sheet's. A minimum that fails that test counts as bonded, but for a noble gas's. The energy that is simply called the well's is that of the lowest before the path's first hump, or where the faces are alike, of any deeper one after its last, whose mirror image would come first. One within the opening is any between the first and last humps, and can lie outside the sheet. The contacts are the shortest, and the tightest for the atoms' covalent radii, and needn't be whole shells. An element's widening is the mean move, away from the gas and within the sheet's plane, of its atom that is nearest to the gas and any up to 0.3 Å further.", "empty_sheet": {"cell": "B33N33H6", "lattice_constant_A": 2.498, "faces_are_alike": true, "widest_straight_channel_radius_to_the_nuclei_A": 1.72, "buckling_A": 0.01, "cell_moment_muB": 0, "gap_between_the_cells_levels_at_Γ_eV": {"r²SCAN+rVV10": 4.93, "HSE06+D3(BJ)": 5.62}, "about": "It was relaxed from the lowest form that an earlier search, in our DFT code, had found from starts near the plain cut. One whose atoms have hopped to other sites could be lower.", "largest_move_as_the_opening_relaxed_A": 0.17}, "free_gas": {"bonds_A": ["C–H 1.090", "C–H 1.090", "C–H 1.090", "C–H 1.090"], "moment_muB": 0}, "energies": {"top_over_the_free_gas_eV": {"r²SCAN+rVV10": 1.94, "HSE06+D3(BJ)": 2.06, "rev-vdW-DF2": 1.86, "RPBE+D3(0)": 1.68}, "well_over_the_free_gas_eV": {"r²SCAN+rVV10": -0.133, "HSE06+D3(BJ)": -0.13, "rev-vdW-DF2": -0.124, "RPBE+D3(0)": -0.145}, "well_before_the_top_over_the_free_gas_eV": {"r²SCAN+rVV10": -0.13, "HSE06+D3(BJ)": -0.125, "rev-vdW-DF2": -0.121, "RPBE+D3(0)": -0.141}, "top_over_the_well_eV": {"r²SCAN+rVV10": 2.07, "HSE06+D3(BJ)": 2.19, "rev-vdW-DF2": 1.98, "RPBE+D3(0)": 1.82}}, "agreement": {"top_over_the_free_gas": "The 4 functionals span 0.38 eV (20% of r²SCAN+rVV10's value), and agree on the sign.", "well_over_the_free_gas": "The 4 functionals span 0.021 eV (16% of r²SCAN+rVV10's value), and agree on the sign.", "note": "At the top the sheet's bonds are 0.49 Å longer in all than when it is empty. By a fit across our cases, that alone lowers RPBE+D3(0)'s value by about 0.4 eV, as the sheet isn't at its own lattice constant, so the spread here isn't that of the fully relaxed methods."}, "the_gas's_vibrations_per_cm": {"about": "Harmonic, with the sheet held still, and negative where imaginary. Those under about 100 are within the noise.", "free": [1318, 1319, 1320, 1554, 1557, 3023, 3142, 3143, 3145], "at_the_top": [238, 312, 325, 442, 450, 1303, 1308, 1400, 1551, 1560, 3056, 3175, 3180, 3212], "along_the_path": -94}, "what_zero_point_energy_would_add_to_the_top_eV": 0.124, "rates": {"about": "Passages a second through one opening, from the gas at 1 bar, by harmonic transition-state theory with no tunnelling: the prefactor times exp(−top/kT). The prefactor has the ideal gas's free energy, and its vibrations and zero-point energy, free and at the top, with the sheet held still and soft or imaginary modes taken as at least 50 cm⁻¹. It counts one saddle, however many alike there are, and assumes that the opening is empty, so it's rough, by a factor of ten or more. A method whose rate would exceed that at which the gas arrives at the channel is left out.", "at_25_C": {"the_gas's_entropy_J_per_mol_K": 186, "log10_of_arrivals_per_s": 8.5, "log10_of_the_prefactor_per_s": 3.2, "log10_of_the_rate_per_s": {"r²SCAN+rVV10": -29.6, "HSE06+D3(BJ)": -31.6, "rev-vdW-DF2": -28.2, "RPBE+D3(0)": -25.2}, "spread_in_decades": 6.4}, "at_400_C": {"the_gas's_entropy_J_per_mol_K": 222, "log10_of_arrivals_per_s": 8.4, "log10_of_the_prefactor_per_s": 4.3, "log10_of_the_rate_per_s": {"r²SCAN+rVV10": -10.3, "HSE06+D3(BJ)": -11.2, "rev-vdW-DF2": -9.7, "RPBE+D3(0)": -8.3}, "spread_in_decades": 2.8}}, "well_before_the_top": {"height_A": 2.75, "from_the_axis_A": 0.6, "own_bonds_A": ["C–H 1.090", "C–H 1.090", "C–H 1.090", "C–H 1.090"], "closest_contacts_A": ["H to H 2.51", "H to B 3.11", "H to B 3.18", "H to H 2.67", "C to H 3.13", "H to H 2.75"], "bader_charge_e": 0.0, "largest_move_of_a_sheet_atom_A": 0.25, "cell_moment_muB": 0, "gap_between_the_cells_levels_at_Γ_eV": {"r²SCAN+rVV10": 4.96, "HSE06+D3(BJ)": 5.67}}, "well_after_the_top": {"height_A": -2.75, "from_the_axis_A": 0.19, "own_bonds_A": ["C–H 1.090", "C–H 1.090", "C–H 1.091", "C–H 1.090"], "closest_contacts_A": ["H to H 2.54", "H to H 2.58", "H to B 3.12", "H to B 3.19", "H to H 2.70", "H to H 2.71"], "bader_charge_e": 0.0, "largest_move_of_a_sheet_atom_A": 0.21, "cell_moment_muB": 0, "gap_between_the_cells_levels_at_Γ_eV": {"r²SCAN+rVV10": 4.96, "HSE06+D3(BJ)": 5.67}}, "top_of_the_path": {"height_A": -0.42, "from_the_axis_A": 0.02, "own_bonds_A": ["C–H 1.083", "C–H 1.085", "C–H 1.085", "C–H 1.083"], "closest_contacts_A": ["H to H 1.64", "H to H 1.66", "C to H 2.14", "C to H 2.18", "C to H 2.20", "H to B 2.28"], "bader_charge_e": 0.02, "widening_A": {"H": 0.06, "B": 0.14}, "largest_move_of_a_sheet_atom_A": 1.7, "cell_moment_muB": 0, "gap_between_the_cells_levels_at_Γ_eV": {"r²SCAN+rVV10": 4.87, "HSE06+D3(BJ)": 5.57}, "energy_of_deforming_the_sheet_alone_eV": 1.11}, "path": {"about": "In r²SCAN+rVV10 on the quicker settings, with the smearing's entropy. Here energies count from the first image, in which the gas is already near the sheet, at about -0.07 eV from the free gas. The images include the saddles that were climbed. The others are only roughly relaxed, on springs, and can lie a few per cent over those. Of two humps that mirror each other only one was climbed.", "images_height_A": [3.66, 3.13, 2.59, 2.13, 1.64, 1.15, 0.72, 0.29, -0.42, -0.89, -1.25, -1.72, -2.15, -2.6, -3.13, -3.66], "images_eV": [0.0, -0.04, -0.06, 0.02, 0.22, 0.64, 1.21, 1.7, 1.97, 1.47, 0.7, 0.19, 0.01, -0.04, -0.03, 0.01], "saddles": [{"height_A": -0.42, "eV": 1.97}]}, "structures": {"about": "Cartesian positions in Å, from r²SCAN+rVV10, of the guest and then of 24 of the sheet's atoms about its way.", "cell": [[14.99, 0.0, 0.0], [-7.495, 12.982, 0.0], [0.0, 0.0, 14.0]], "empty": ["B -1.25 3.61 0.00", "N 0.00 2.95 0.00", "B 2.50 -2.89 0.00", "N 2.55 -1.47 0.00", "B 2.53 1.46 0.01", "N 3.75 0.73 0.00", "B 1.25 3.61 0.00", "N 2.51 2.88 0.00", "B 3.75 -0.72 0.00", "N -3.75 0.73 0.00", "B -2.50 -2.89 0.00", "N -1.24 -3.61 0.00", "B -3.75 -0.72 0.00", "N -2.55 -1.47 -0.01", "B -2.53 1.46 0.00", "N -2.51 2.88 0.00", "B 0.00 -2.92 0.00", "N 1.24 -3.61 0.00", "H 0.00 -1.72 0.00", "H -1.68 -0.97 -0.01", "H -1.49 0.86 0.00", "H 0.00 1.94 0.00", "H 1.49 0.86 0.01", "H 1.68 -0.97 0.01"], "well_before_the_top": ["C -0.56 -0.19 2.71", "H -0.66 -1.26 2.56", "H 0.15 0.22 1.99", "H -0.21 0.01 3.72", "H -1.54 0.29 2.57", "B -1.25 3.61 -0.04", "N 0.00 2.94 -0.03", "B 2.50 -2.89 0.03", "N 2.55 -1.47 0.05", "B 2.53 1.46 0.01", "N 3.75 0.73 0.04", "B 1.25 3.61 0.00", "N 2.51 2.88 0.02", "B 3.75 -0.72 0.05", "N -3.75 0.73 -0.08", "B -2.50 -2.89 -0.06", "N -1.24 -3.61 -0.04", "B -3.75 -0.72 -0.07", "N -2.55 -1.47 -0.09", "B -2.53 1.46 -0.14", "N -2.51 2.88 -0.07", "B 0.00 -2.92 -0.07", "N 1.25 -3.61 -0.01", "H 0.00 -1.73 -0.16", "H -1.68 -0.97 -0.10", "H -1.50 0.87 -0.25", "H 0.00 1.94 -0.05", "H 1.49 0.86 -0.03", "H 1.68 -0.97 0.05"], "well_after_the_top": ["C 0.07 0.18 -2.72", "H -0.32 -0.60 -2.05", "H -0.06 -0.15 -3.75", "H 1.12 0.34 -2.51", "H -0.49 1.10 -2.56", "B -1.25 3.61 -0.02", "N 0.00 2.94 -0.04", "B 2.50 -2.89 0.03", "N 2.55 -1.47 0.02", "B 2.53 1.46 0.04", "N 3.75 0.73 0.00", "B 1.25 3.61 -0.03", "N 2.51 2.88 -0.01", "B 3.75 -0.72 0.01", "N -3.75 0.73 0.03", "B -2.50 -2.89 0.07", "N -1.25 -3.61 0.07", "B -3.75 -0.72 0.05", "N -2.55 -1.47 0.09", "B -2.53 1.46 0.05", "N -2.51 2.88 -0.01", "B 0.00 -2.92 0.11", "N 1.25 -3.61 0.05", "H 0.00 -1.73 0.21", "H -1.68 -0.97 0.12", "H -1.49 0.86 0.13", "H 0.00 1.94 -0.04", "H 1.49 0.86 0.13", "H 1.68 -0.97 0.03"], "top_of_the_path": ["C 0.01 0.02 -0.54", "H 0.11 -0.91 0.00", "H -0.29 -0.17 -1.56", "H 0.95 0.57 -0.57", "H -0.76 0.59 -0.03", "B -1.25 3.61 0.05", "N -0.01 2.97 0.35", "B 2.50 -2.89 0.02", "N 2.56 -1.49 0.30", "B 2.59 1.49 0.88", "N 3.77 0.72 0.59", "B 1.25 3.63 0.44", "N 2.51 2.90 0.61", "B 3.77 -0.73 0.41", "N -3.79 0.75 -0.55", "B -2.51 -2.92 -0.60", "N -1.25 -3.66 -0.55", "B -3.78 -0.72 -0.60", "N -2.61 -1.51 -0.85", "B -2.65 1.59 -0.82", "N -2.50 2.90 -0.21", "B 0.05 -3.08 -0.82", "N 1.26 -3.62 -0.23", "H 0.15 -2.20 -1.61", "H -1.77 -1.02 -1.10", "H -1.85 1.25 -1.62", "H 0.00 1.97 0.47", "H 1.64 0.94 1.36", "H 1.71 -0.98 0.40"]}, "run_times": ["r²SCAN+rVV10 relaxations of the perfect sheet's unit in VASP, at eight lattice constants (2 atoms): 412 s on 8 vCPUs (AMD EPYC).", "r²SCAN+rVV10 relaxation in VASP, with any trials of other spin states, 8 runs (72 to 77 atoms): 176 to 2,241 s each on 16 vCPUs (AMD EPYC, Intel Xeon).", "r²SCAN+rVV10 relaxation in VASP, with any trials of other spin states (5 atoms): 128 s on 8 vCPUs (AMD EPYC).", "a search for resting places and paths, by the learned potential PET-MAD-S 1.6, 2 runs (77 atoms): 1,175 to 1,341 s each on 8 vCPUs (AMD EPYC).", "r²SCAN+rVV10 relaxation of one image across its path, in VASP, 17 runs (77 atoms): 180 to 533 s each on 16 vCPUs (AMD EPYC, Intel Xeon).", "r²SCAN+rVV10 search for a saddle in VASP, with the guest's vibrations and any trials of other spin states there (77 atoms): 3,075 s on 16 vCPUs (AMD EPYC).", "single points in VASP, with any trials of other spin states, by r²SCAN+rVV10, rev-vdW-DF2, RPBE+D3(0), 5 runs (72 to 77 atoms): 350 to 712 s each on 16 vCPUs (AMD EPYC).", "single points in VASP, with any trials of other spin states, by r²SCAN+rVV10, HSE06+D3(BJ), 5 runs (72 to 77 atoms): 269 to 466 s each on 32 vCPUs (AMD EPYC, Intel Xeon).", "single points in VASP, with any trials of other spin states, by r²SCAN+rVV10 (72 atoms): 198 s on 16 vCPUs (AMD EPYC).", "the guest's vibrations by finite differences, in r²SCAN+rVV10, in VASP (5 atoms): 1,529 s on 8 vCPUs (AMD EPYC).", "single points in VASP, with any trials of other spin states, by r²SCAN+rVV10, rev-vdW-DF2, RPBE+D3(0) (5 atoms): 155 s on 8 vCPUs (AMD EPYC).", "single points in VASP, with any trials of other spin states, by r²SCAN+rVV10, HSE06+D3(BJ) (5 atoms): 197 s on 8 vCPUs (AMD EPYC).", "single points in VASP, with any trials of other spin states, by r²SCAN+rVV10 (5 atoms): 59 s on 8 vCPUs (Intel Xeon)."]}